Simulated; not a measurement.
{"formula": "CrSbBr6", "space_group": "C2", "property": "effective masses", "method": {"name": "r²SCAN+U+rVV10 without spin–orbit coupling or phonons, as the bare bands' conductivity masses, averaged over each edge's carriers at 300 K", "program": "The DFT code and BoltzTraP2 26.3.1"}, "notes": ["The layers lie in the ab plane.", "A carrier's mass is the harmonic mean over directions.", "The distance to the next band is the least at one k-point, among the states within 0.1 eV of the edge.", "The masses are averaged over magnetic domains.", "Spin–orbit coupling on its heavy atoms can change the masses markedly.", "The moments are held in their order, which a real crystal may have lost at 300 K. Another order, even of nearly the same energy, can halve or double a heavy mass.", "These masses can depend strongly on the U, and with the same U two codes differed by a quarter in one of our tests. Real carriers in such a crystal may hop as small polarons, which are left out.", "The remaining notes are on the crystal's structure and ground state.", "In our tests on five chlorides and bromides, the gap in r²SCAN with a U was up to 1.5 eV too narrow.", "r²SCAN+U+rVV10 can choose the wrong magnetic order, or give one to a crystal that really has none."], "caution": "Some of these results are doubtful; see the notes after them.", "structure": {"cell": {"a": 6.717, "b": 11.675, "c": 6.579, "beta": 109.64}, "sites": [["Cr", "2a", 0, 0, 0], ["Sb", "2a", 0, 0.3327, 0], ["Br", "4c", 0.2265, 1.0016, 0.7625], ["Br", "4c", 0.2311, 0.1497, 0.2466], ["Br", "4c", 0.2286, 0.8483, 0.2436]], "relaxed_in": "r²SCAN+U+rVV10 (U = 1 eV on Cr)", "starting_structure": "a calculated one from the Open Quantum Materials Database"}, "values": {"electron_mass_mₑ": 7.8, "electron_masses_by_direction_mₑ": {"along b": 5.8, "at 9° from the normal to the ab plane": 6.0, "at 9° from a": 22}, "electron_mass_within_layers_mₑ": 9.1, "electron_density_of_states_mass_mₑ": 8.0, "effective_density_of_conduction_states_at_300_K_per_cm3": 5.7e+20, "distance_to_the_next_conduction_band_of_its_spin_eV": 0.01, "hole_mass_mₑ": 2.7, "hole_masses_by_direction_mₑ": {"at 14° from the normal to the bc plane": 1.5, "along b": 3.7, "at 14° from c": 5.7}, "hole_mass_within_layers_mₑ": 2.5, "hole_density_of_states_mass_mₑ": 5.2, "effective_density_of_valence_states_at_300_K_per_cm3": 3e+20, "distance_to_the_next_valence_band_of_its_spin_eV": 0.07}, "ground_state": {"method": "r²SCAN+U+rVV10", "program": "dft", "energy_above_hull_meV_per_atom": 27, "magnetic_order": "antiferromagnetic"}, "notes_on_the_results": {"notes": ["The magnetic cell is twice as large as the crystal's primitive cell. That folds the bands, so the next band can be the same one, brought from another wavevector."], "on_the_method": {"known_error": "We have no test on magnets or on bands as narrow as its electrons', whose masses depend strongly on the functional and the U, and whose real carriers often hop as small polarons."}}, "run_times": {"this_property": ["r²SCAN+U+rVV10 single point with band energies, 6 runs (16 atoms, 96 k-points, spin-polarised): from 35 s (bands at 1 k-point) to 7.6 min (bands at 320 k-points) on 16 vCPUs (Intel Xeon), summing to 23 min.", "BoltzTraP2, band interpolation and Boltzmann transport (16 atoms, 8 bands, 571 irreducible k-points): 8 s on 4 vCPUs (AMD EPYC).", "Together these used 6.1 vCPU-hours."]}}